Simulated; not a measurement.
{"formula": "Zr3Ge", "space_group": "P4_2/n", "property": "dilute substitutional solute", "of": {"solute": "Ti"}, "method": {"name": "r²SCAN supercell, relaxed in a fixed cell and corrected for its strain", "program": "dft", "known_error": "In pure non-magnetic metals, plain r²SCAN missed 22 measured heats of solution by 0.13 eV on average and up to 0.5, 32 changes of volume by 0.6 Å³ and up to 3.8, with transition metals' the worst, and 18 bindings with a vacancy by 0.07 eV and up to 0.2, and all three heats at saturation were 0.3 to 0.7 eV too high; no compound was checked."}, "notes": ["One atom of Ti took the place of one of Zr or Ge in a supercell of 64 atoms that repeats every 11.0 Å, and the atoms were relaxed in the fixed cell. Each of four unlike sites was calculated.", "An element's sites are numbered in the order in which the structure lists them."], "values": {"replaces": "Zr", "site": ["Zr", "8g", 0.0342, 0.5701, 0.2425], "heat_of_solution_from_its_element_eV": 0.2, "chemical_potential_of_the_replaced_atom_for_that_heat_from_its_element_eV": 0.0, "heat_of_solution_at_saturation_eV": 0.27, "change_of_volume_Å3_per_solute_atom": -4.6, "solute_moment_μB": 0.8}, "structure": {"origin_choice": 2, "cell": {"a": 11.108, "c": 5.475}, "sites": [["Zr", "8g", 0.0342, 0.5701, 0.2425], ["Zr", "8g", 0.1106, 0.2229, 0.0287], ["Zr", "8g", 0.1434, 0.6682, 0.7174], ["Ge", "8g", 0.0454, 0.2083, 0.5371]], "relaxed_in": "r²SCAN", "starting_structure": "a calculated one from the Materials Project"}, "ground_state": {"method": "r²SCAN", "program": "dft", "energy_above_hull_meV_per_atom": 8, "magnetic_order": "none"}, "notes_on_the_results": {"notes": ["Its heat of solution on Zr1 is 0.20 eV, counted from ω-Ti (space group P6/mmm, lower in r²SCAN than its usual form). That is for the growth of the host that favours the solute most, with a chemical potential, counted from the element at 0 K, of 0.00 eV for Zr, in equilibrium with elemental Zr. The heat would be 0.39 eV on Zr2, 0.47 eV on Zr3 and 0.98 eV on Ge, in the growth that favours each. At saturation the heat on Zr1 is 0.27 eV, with chemical potentials, counted from the elements at 0 K, of −0.07 eV for Ti and 0.00 eV for Zr, in equilibrium with solid Zr₂Ge (structure by analogy) and solid ZrTiGe from our own calculations. That heat depends on how stable solid Zr₂Ge and solid ZrTiGe really are, for which only a predicted structure was used. The higher the heat at saturation, the less dissolves.", "With the Ti on Zr1, relaxing moves the nearest atoms: 3 Ge by 0.04 Å inwards on average; 8 Zr by 0.03 Å inwards on average. The Ti ends 0.03 Å off the site, and as nearest neighbours has 3 Ge at 2.72 to 2.88 Å and 8 Zr at 3.02 to 3.31 Å. By the cell's stress and the host's bulk modulus, each atom of Ti would shrink the crystal by 4.6 Å³, or 22% of a mean atom's volume. The Ti has a moment of 0.75 μB. A real solute's may fluctuate or be screened, which this calculation can't show, and its size and heat depend on it. The cell has a net moment of 0.59 μB, along the solute's. The host's largest moments, up to 0.18 μB, are on 1 Zr at 3.3 Å from the solute's site.", "On Zr2 the Ti would change the volume by −5.3 Å³, has a moment of 0.50 μB, and has 4 Ge at 2.74 to 2.85 Å and 6 Zr at 3.12 to 3.28 Å. On Zr3 it would change the volume by −4.5 Å³, has a moment of 0.66 μB, and has 2 Ge at 2.76 to 2.82 Å and 5 Zr at 2.96 to 3.33 Å. On Ge it would change the volume by +4.9 Å³, has next to no moment, and has 9 Zr at 2.76 to 3.02 Å.", "No site between the atoms was calculated. Each cell was relaxed again after the Ti had been pushed 0.3 Å off its place, so that no symmetry could hold it. That gained no more than 0.02 eV. A lower form may still have been missed. Zero-point motion and the entropy of vibrations are left out."]}, "run_times": {"this_property": ["Choice of a supercell: 3 s on 16 vCPUs (Intel Xeon).", "r²SCAN single point (32 atoms, 216 k-points): 95 s on 4 vCPUs (Intel Xeon 6975P-C).", "r²SCAN single point, 10 runs: from 29 s (32 atoms, 216 k-points) to 32 min (64 atoms, 108 k-points, spin-polarised) on 16 vCPUs (AMD EPYC), summing to 2.4 h.", "r²SCAN relaxation in a fixed cell, 15 runs (64 atoms, 3×3×3 k-mesh): from 1.9 min (4 steps) to 22 min (spin-polarised, 4 steps) on 16 vCPUs (AMD EPYC), summing to 2.0 h.", "Together these used 71 vCPU-hours.", "Its runs, timed or not, include those on the perfect crystal, but not any shared ones behind its elements' energies and its competing phases."]}}